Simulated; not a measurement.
{"formula": "PbCdMn2F8", "space_group": "Cmmm", "property": "relaxed structure and formation energy", "method": {"name": "r²SCAN+U (U = 1.7 eV on Mn)", "program": "dft", "known_error": "On oxides and halides with a U in our tests, it missed measured formation enthalpies by 0.03 eV per atom and volumes by 1% on average. Its competing phases and elements may have used any of our builds. Put on one zero, their energies agreed within 0.13 meV per atom in nine of ten, but about one magnetic run in fifty ended in another state."}, "notes": ["A learned potential took the relaxation's first steps, and DFT finished it. No distortion of lower symmetry was looked for, except any that an order of spins or orbitals brings, so the crystal may be unstable against one.", "The values with spin–orbit coupling rest on a further run, with no atom moved and the spins started along c. All the others leave it out. In our tests on four compounds of Pb, formation energies lay 0.12 eV per atom below measured enthalpies on average without the coupling, and 0.03 below with it.", "The hull is built from a list of measured and predicted phases of these elements, in the same method. Most of those were relaxed by a learned potential and then loosely by DFT, which in a few left the potential's cell as it was.", "The energies of the metals with a U, and of O₂, F₂ and Cl₂, each have a shift that is fitted to measured formation enthalpies.", "In our tests on fluorides of Cr and Co, the method favoured the metal's higher valence by about 0.2 eV per metal atom, which bears on the energy above the hull.", "A label such as F1 counts that element's sites, in the structure's order.", "The formation energy is relative to fcc Pb, hcp Cd, Mn's fitted energy and F₂'s fitted energy.", "Our list of phases has no other structure of this formula, so none was compared.", "Its gap is called direct or indirect in the zone of the magnetic cell, which is twice as large as the crystal's primitive cell and folds its bands.", "In our tests on five chlorides and bromides, the gap in r²SCAN with a U was up to 1.5 eV too narrow. We have tested no fluoride, whose gap may be several eV too narrow.", "r²SCAN+U can choose the wrong magnetic order, or give one to a crystal that really has none."], "structure": {"cell": {"a": 7.25, "b": 7.309, "c": 6.952}, "sites": [["Pb", "2a", 0, 0, 0], ["Cd", "2d", 0, 0, 0.5], ["Mn", "4l", 0, 0.5, 0.2583], ["F", "4i", 0, 0.3287, 0], ["F", "4j", 0, 0.3111, 0.5], ["F", "8o", 0.2131, 0, 0.2697]], "relaxed_in": "r²SCAN+U (U = 1.7 eV on Mn)", "before_relaxation": {"source": "a calculated one from the Alexandria database", "space_group": "Cmmm", "cell": {"a": 7.363, "b": 7.417, "c": 7.033}, "sites": [["Pb", "2a", 0, 0, 0], ["Cd", "2d", 0, 0, 0.5], ["Mn", "4l", 0, 0.5, 0.2576], ["F", "4i", 0, 0.3278, 0], ["F", "4j", 0, 0.3122, 0.5], ["F", "8o", 0.2126, 0, 0.2674]]}}, "values": {"formation_energy_eV_per_atom": -2.691, "energy_above_hull_meV_per_atom": 56, "band_gap_eV": 3.23, "gap_is_direct": false, "least_direct_gap_eV": 3.37, "density_g_per_cm3": 5.24, "volume_Å3_per_atom": 15.35, "magnetic_order": "antiferromagnetic", "kind_of_order_is_decided_in_this_method": true, "net_moment_μB_per_formula_unit": 0.0, "formation_energy_with_spin_orbit_eV_per_atom": -2.658, "band_gap_with_spin_orbit_eV": 3.14, "dimensions_of_bonding": 3, "is_polar": false, "nearest_neighbours_Å": {"Mn–F": 2.08, "Cd–F": 2.22, "Pb–F": 2.4}, "neighbours": {"Pb": "6 F (2 at 2.40 and 4 at 2.43 Å) [PbF₆ octahedron, angles 79 to 101°]", "Cd": "6 F (4 at 2.22 and 2 at 2.27 Å) [CdF₆ octahedron]", "Mn": "6 F (2 at 2.08, 2 at 2.17 and 2 at 2.19 Å) [MnF₆ octahedron, angles 70 to 106°]", "F1": "2 Mn at 2.19 Å and 1 Pb at 2.40 Å", "F2": "2 Mn at 2.17 Å and 1 Cd at 2.27 Å", "F3": "1 Mn at 2.08 Å, 1 Cd at 2.22 Å and 1 Pb at 2.43 Å"}, "shortest_distances_of_other_pairs_Å": {"Mn–Mn": 3.36, "Pb–Cd": 3.48, "Cd–Mn": 4.0}, "lowest_mixture_of_other_formulas": [{"formula": "MnF2", "space_group": "P4_2/mnm", "share_of_atoms": 0.5, "formation_energy_eV_per_atom": -2.953, "structure_is_from": "the Materials Project"}, {"formula": "CdF2", "space_group": "Fm-3m", "share_of_atoms": 0.25, "formation_energy_eV_per_atom": -2.509, "structure_is_from": "the Materials Project"}, {"formula": "PbF2", "space_group": "Fm-3m", "share_of_atoms": 0.25, "formation_energy_eV_per_atom": -2.571, "structure_is_from": "the Materials Project"}], "energy_above_that_mixture_meV_per_atom": 56}, "notes_on_the_results": {"notes": ["Through its 6 F, Pb shares edges with 2 Cd, and corners with 8 Mn. Through its 6 F, Cd shares edges with 2 Pb, and corners with 8 Mn. Through its 6 F, Mn shares edges with 2 Mn, and corners with 4 Pb and 4 Cd.", "Occupations of the d shells' natural orbitals, out of 1 for each spin, with U = 1.7 eV on Mn: Mn, majority 1.00 × 3, 0.99 × 2 and minority 0.07, 0.06, 0.02 × 3."]}, "run_times": {"relaxation_and_ground_state": ["The learned potential PET-OMat, first guess at the structure, which DFT may not use (12 atoms): 10 s on 4 vCPUs (AMD EPYC).", "r²SCAN+U single point, 11 runs (spin-polarised): from 16 s (12 atoms, 60 k-points) to 35 s (12 atoms, 200 k-points) on 4 vCPUs (Intel Xeon), summing to 4.4 min.", "r²SCAN+U single point, 7 runs (spin-polarised): from 4 s (24 atoms, 32 k-points, light settings) to 23 s (24 atoms, 5×5×5 k-mesh) on 16 vCPUs, summing to 95 s.", "r²SCAN+U relaxation (12 atoms, 60 k-points, spin-polarised, 6 steps): 11 s on 16 vCPUs (Intel Xeon).", "r²SCAN+U single point with band energies, 3 runs (24 atoms, spin-polarised): from 13 s (16 k-points, bands at 11 k-points) to 31 s (5×5×5 k-mesh, bands at 32 k-points) on 16 vCPUs (Intel Xeon), summing to 67 s.", "r²SCAN+U+SOC single point with band energies (24 atoms, 16 k-points, bands at 11 k-points): 31 s on 16 vCPUs (Intel Xeon).", "Together these used 73 vCPU-minutes."]}}